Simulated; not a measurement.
{"formula": "AgMg2InSe4", "space_group": "Cm", "property": "point defect", "of": {"defect": "In vacancy"}, "method": {"name": "r²SCAN+rVV10 supercell at one k-point, searched from several starting structures in PBEsol, corrected for its size, and set against HSE06's band edges", "program": "VASP 6.6.1, with our DFT code for the band edges and the permittivity, and pydefect 0.10.1 for the correction"}, "notes": ["Charges from +1 to −3 were calculated, in a supercell of 48 atoms whose images lie 10.1 Å apart. There, at one mean-value k-point, away from Γ, VASP relaxed 29 defect structures with PBEsol, and then, with r²SCAN+rVV10, the best at each charge that the defect held. A relaxation stops, often at its first step in the second functional, once it is predicted to gain under 4 meV more in the first or 8 meV in the second, and that gain is counted. One that runs out of steps may have up to 50 meV left. The size correction (after Kumagai and Oba) uses a static permittivity of 8.3 to 9.8 by axis.", "The remaining notes are on the crystal's structure and ground state.", "r²SCAN+rVV10 puts Cu's and Ag's filled d levels too high, so such a compound's gap is typically 0.6 to 1.1 eV too narrow, and can close."], "caution": "Some of these results are doubtful; see the notes after them.", "structure": {"cell": {"a": 15.444, "b": 4.238, "c": 7.34, "beta": 117.11}, "sites": [["Ag", "2a", 0, 0, 0], ["Mg", "2a", 0.2277, 0, 0.5757], ["Mg", "2a", 0.7388, 0, 0.0929], ["In", "2a", 0.4761, 0, 0.52], ["Se", "2a", 0.1876, 0, 0.2022], ["Se", "2a", 0.413, 0, 0.7843], ["Se", "2a", 0.6687, 0, 0.6945], ["Se", "2a", 0.9296, 0, 0.2799]], "relaxed_in": "r²SCAN+rVV10", "starting_structure": "a calculated one, made by putting other elements into a structure from the Materials Project or the Crystallography Open Database and relaxing it with the learned potential PET-OMat"}, "values": {"host_band_gap_eV": 1.16, "stable_charges": null, "transition_levels": [{"charges": "0/-1", "above_valence_band_eV": null, "below_conduction_band_eV": null}, {"charges": "-1/-2", "above_valence_band_eV": null, "below_conduction_band_eV": null}], "formation_energy_with_fermi_level_at_valence_band_top_eV": {"+1": 1.72, "0": null, "-1": null, "-2": 3.25, "-3": 4.85}, "formation_energy_with_fermi_level_in_mid_gap_eV": null, "growth_for_these_energies": {"favours_the_defect": "most", "chemical_potentials_from_elements_at_0_K_eV": {"In": -1.71}, "in_equilibrium_with": ["the phases into which the crystal would decompose, in its place", "solid MgSe from the Materials Project", "solid AgInSe₂ from the Materials Project", "solid Ag₂Se from the Materials Project", "solid MgSe₂ from the Materials Project"]}, "opposite_growth": {"chemical_potentials_from_elements_at_0_K_eV": {"In": -0.92}, "in_equilibrium_with": ["the phases into which the crystal would decompose, in its place", "elemental Ag", "solid MgSe from the Materials Project", "solid AgInSe₂ from the Materials Project", "solid MgIn₂Se₄ from the Materials Project"], "adds_to_formation_energy_eV": 0.79}, "unpaired_electrons": {"-1": 0, "-2": 1}}, "ground_state": {"method": "r²SCAN+rVV10", "program": "our DFT code", "energy_above_hull_meV_per_atom": 36, "magnetic_order": "none"}, "notes_on_the_results": {"notes": ["Aligned by the mean electrostatic potential, HSE06's valence-band top lies 0.41 eV below r²SCAN+rVV10's, and its conduction-band bottom 0.19 eV above r²SCAN+rVV10's, whose gap is 0.57 eV with the supercell's settings. Unless it is said below, a deep level stays put while those edges move, so its depth changes by that edge's shift.", "The level (0/−1) isn't settled: at a charge of 0, the search for a trapped hole found only one that has at most a quarter of its orbital on any one atom, and whose depth this method can't give. Such a carrier can still be a small polaron that one atom shares with its neighbours. By r²SCAN or r²SCAN+rVV10, with the self-interaction taken out, most that we examined had over two thirds of their orbital on seven atoms.", "At a charge of −2, with one unpaired electron, its 4 nearest Se (at first 2.54 to 2.65 Å away) move by up to 0.7 Å inwards. At a charge of −1, one Se atom nearby moves 1.1 Å towards the site, and then has 1 Se at 2.42 Å, 1 Ag at 2.59 Å and 1 Mg at 2.62 Å, while one other Se atom moves 0.8 Å towards the site. At a charge of +1, one Se atom nearby moves 3.3 Å, into the empty site, and then has 3 Se at 2.46 to 2.61 Å.", "These energies put the crystal 36 meV per atom above its competing phases of other formulas, so it is taken as level with them, which narrows the chemical potentials' range or fixes them.", "The following capture's numbers are only for information, and aren't settled, since the energy of one of its two charges isn't. At a charge of −2 the defect can capture a hole from the valence-band top, which frees 0.65 eV. Its luminescence isn't settled, since with the atoms held the charge of −1 came out below its relaxed state, so these numbers are only for information. The relaxation is −0.14 eV within the cell, and −0.04 eV with the correction for its size, which would put the emission's peak at 0.69 eV.", "At a charge of +1 at least one starting structure didn't settle, or rearranged the whole cell, and is left out. At a charge of −1 or above, the vacancy's holes can bond the anions around it in many ways. So further starting structures brought those anions together, or moved one towards the empty site. The most promising new structures, if any, were also relaxed in r²SCAN+rVV10, and count where it finds them clearly lower. A still lower one isn't ruled out.", "These further numbers aren't settled. A state at a charge of 0 isn't counted, since a carrier might trap itself more deeply. If it is counted, then by r²SCAN+rVV10's own states, at +1, 0, −1, −2 and −3, (0/−1) lies 0.05 eV inside the valence band. At a charge of 0 the search for a trapped hole found one that is bound by 0.43 eV, but only 23% of it lies on its leading atom. The distortion that traps the hole costs 0.24 eV, so that its light would peak at 0.49 eV.", "At a charge of −1 the search missed a lower structure, that of the next charge, so its energy and levels aren't settled. That charge may be the lowest in mid-gap, so the energy there isn't settled. With the Fermi level at the conduction-band bottom, Mg on In's site and a distant vacancy of Mg together cost 1.0 eV less, so there this vacancy may turn into such a pair. The closed shell at a charge of −3 didn't come out stable, but may be, since in r²SCAN the size correction and the valence-band top's move to HSE06's come to over two thirds of its level's height. Whether a charge more positive than 0 is stable isn't known, since that turns on an energy that this method can't give.", "These numbers aren't settled, and are only for information. The charges that came out stable are +1, −1 and −2. With the Fermi level at the valence-band top, the formation energy came out at 2.48 eV or less at a charge of 0 and 2.60 eV at −1. A bound isn't a run's energy, but that of the next charge with a weakly bound carrier added. Counted from the valence-band top, the runs put the level (+1/−1) at 0.44 eV and the level (−1/−2) at 0.65 eV. In mid-gap the formation energy came out at 2.02 eV.", "The size correction reaches 2.5 eV, so the energy at a charge of −3 is less sure. At a charge of +1 it has in effect become Se on In's site beside a vacancy of Se. No barrier to that change was calculated, so a plain vacancy may persist, with other levels. Only the nearest neighbours are listed, so longer bonds may be left out."], "on_the_method": {"known_error": "This sort of defect wasn't checked systematically, but donors' levels deeper than 0.1 eV were 0.4 eV from measured ones on average, and anion vacancies' 0.6 eV; formation energies were 0.5 eV off for Schottky and Frenkel pairs, nearly all in halides, and a like calculation of neutral oxygen vacancies was 0.8 eV off."}}, "run_times": {"this_property": ["Our DFT code, r²SCAN single point, 2 runs (8 atoms): 10 s (48 k-points) and 22 s (200 k-points) on 4 vCPUs (AMD EPYC).", "Our DFT code, r²SCAN single point with band energies (8 atoms, 120 k-points, bands at 146 k-points): 12 s on 16 vCPUs (AMD EPYC).", "Our DFT code, r²SCAN single point with band energies (8 atoms, 120 k-points, bands at 21 k-points): 20 s on 4 vCPUs (AMD EPYC).", "Our DFT code, HSE06 single point with band energies (8 atoms, 80 k-points, bands at 1 k-point): 86 s on 16 vCPUs (AMD EPYC).", "Our DFT code, r²SCAN single point with band energies (8 atoms, 108 k-points, bands at 4 k-points): 17 s on 4 vCPUs (AMD EPYC).", "Our DFT code, r²SCAN DFPT Γ-point phonons, permittivity and Born charges with their ground state (8 atoms, 200 k-points, further k-points of its own for the field's response): 2.0 min on 16 vCPUs (AMD EPYC).", "pydefect, finite-size charge corrections, 38 runs: 2 to 3 s each on 4 vCPUs (AMD EPYC), summing to 88 s.", "Its runs, timed or not, include those on the perfect crystal, and any on an element, but not those behind its hull of competing phases."]}}